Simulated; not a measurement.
{"formula": "WOF3", "space_group": "C2/m", "property": "orbital make-up of the electronic states", "method": {"name": "r²SCAN+U+rVV10 (U = 3 eV on W), with Löwdin's projections of the states", "program": "our DFT code", "known_error": "In our tests on eleven compounds of Cr to Ni, VASP's U, which acts on other orbitals than our DFT code's, gave the d states 1 to 9 points more of the valence edge, in one made the lowest empty state another band's, and moved the d states' centre up by up to 0.4 eV and the anion's p down by up to 0.6 in the five where those were compared, while another choice of orbitals often changes a share by 10 to 60% of itself."}, "notes": ["Our DFT code projects the states on free atoms' orbitals, made orthogonal by Löwdin's method, and our own script averages over energy, so counts and shares are approximate.", "A shell's centre is the mean energy of the middle 80% of its filled states, over all its element's atoms, and its marks are the means around their 10% and 90% points. Its count includes its share of the bonds, so a formally empty shell has one too.", "What a shell has below the lowest energy that is counted, as in the 2s bands of N, O and F, is left out, so its count can be short.", "Energies are from the valence-band top, and states are counted down to −12 eV. A shell may have gaps between its marks, so its centre is a mean and needn't be a level. Weight in a distant band can pull a mark far out, and the centre too.", "The U lowers the filled states of the shell that it acts on and raises the empty ones, so these figures depend on its size.", "The shares of the highest filled and the lowest empty state are means over any states that are degenerate with them. Those within 0.3 eV can differ, since a flatter band nearby can outweigh that state.", "The rest of the states lies in shells that aren't named, such as most elements' outer s, or in no orbital, as between the atoms. Most metals' empty p shells aren't projected on, so their neighbours' counts and shares take in part of that weight.", "These states are calculated without spin–orbit coupling, which would split W 5d.", "The remaining notes are on the crystal's structure and ground state.", "The magnetic orders were compared without spin–orbit coupling, which is strong on W, and can change which is lowest.", "r²SCAN+U+rVV10 can choose the wrong magnetic order, or give one to a crystal that really has none.", "A U can give moments to a compound with one d electron that really has none, as it does the metal SrVO₃, and VO₂, whose ions really pair."], "caution": "The crystal's structure or ground state is in some doubt; see the notes after the results.", "values": {"filled_shells": {"W 5d": {"electrons_per_atom": 3.1, "centre_eV": -5.79, "lower_mark_eV": -8.7, "upper_mark_eV": -0.3}, "O 2p": {"electrons_per_atom": 4.7, "centre_eV": -5.72, "lower_mark_eV": -8.3, "upper_mark_eV": -3.8}, "F 2p": {"electrons_per_atom": 5.5, "centre_eV": -5.73, "lower_mark_eV": -7.9, "upper_mark_eV": -4.3}}, "shares_within_0.3_eV_of_the_valence_band_top_percent": {"W 5d": 68, "F 2p": 29, "O 2p": 1, "the rest": 2}, "shares_within_0.3_eV_of_the_conduction_band_bottom_percent": {"W 5d": 68, "O 2p": 25, "F 2p": 5, "the rest": 3}, "shares_of_the_highest_filled_state_percent": {"W 5d": 68, "F 2p": 29, "O 2p": 1, "the rest": 3}, "shares_of_the_lowest_empty_state_percent": {"W 5d": 70, "O 2p": 24, "F 2p": 3, "the rest": 2}}, "structure": {"cell": {"a": 5.527, "b": 8.126, "c": 5.509, "beta": 90.17}, "sites": [["W", "4i", 0.2228, 0, 0.2491], ["O", "2a", 0, 0, 0], ["O", "2c", 0, 0, 0.5], ["F", "2b", 0, 0.5, 0], ["F", "2d", 0, 0.5, 0.5], ["F", "8j", 0.2185, 0.2732, 0.756]], "relaxed_in": "r²SCAN+U+rVV10 (U = 3 eV on W)", "starting_structure": "a guess, made by putting other elements into another crystal's structure, and relaxing or resizing it with learned potentials"}, "ground_state": {"method": "r²SCAN+U+rVV10", "program": "our DFT code", "energy_above_hull_meV_per_atom": 0, "magnetic_order": "antiferromagnetic"}, "notes_on_the_results": {"notes": ["The remaining notes are on the crystal's structure and ground state.", "The crystal's structure is within 0.1 Å of space group Cmcm.", "The crystal's relaxation began in space group Cmcm with 10 atoms in the primitive cell, and didn't keep that symmetry.", "The gap in r²SCAN+U+rVV10 may be too narrow, but a U on Mo or W can also open a gap in a crystal that is really a metal."]}, "run_times": {"this_property": ["Our DFT code, r²SCAN+U+rVV10 single point with density of states (20 atoms, 112 k-points, 768-point k-mesh for the density of states, spin-polarised): 1.9 min on 16 vCPUs (Intel Xeon)."]}}